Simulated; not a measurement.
{"formula": "NaPbIF2", "space_group": "Cmcm", "property": "refractive index and optical absorption", "method": {"name": "r²SCAN with spin–orbit coupling, by independent particles, with the shift that would give HSE06's gap without the coupling, and without excitons, local fields or phonons", "program": "dft", "known_error": "In our tests it missed 15 measured gaps of compounds of Tl, Pb or Bi by 0.4 eV on average, mostly too low, and eight refractive indices were 4% too high."}, "notes": ["Each transition is smeared by 0.1 eV, which limits how well an onset is placed.", "In our tests on five halides of Tl or Pb, HSE06's gap with the coupling was 0.4 to 1.0 eV narrower than the measured one.", "The remaining notes are on the crystal's structure and ground state.", "Without spin–orbit coupling, the gap in r²SCAN of a halide of Tl or Pb is typically about 10% too narrow.", "With spin–orbit coupling a gap in r²SCAN is usually too narrow, so it needn't be nearer the real one than the gap without."], "structure": {"cell": {"a": 5.915, "b": 13.029, "c": 5.814}, "sites": [["Na", "4c", 0, 0.0685, 0.25], ["Pb", "4c", 0, 0.3984, 0.25], ["I", "4c", 0, 0.756, 0.25], ["F", "8e", 0.2604, 0, 0]], "relaxed_in": "r²SCAN", "starting_structure": "a calculated one from the Open Quantum Materials Database"}, "values": {"refractive_index_at_long_wavelengths": 2.03, "electronic_permittivity": 4.14, "refractive_index_at_589_nm": 2.13, "refractive_index_at_589_nm_by_polarisation": {"along a": 2.19, "along b": 2.04, "along c": 2.15}, "birefringence_at_long_wavelengths": 0.113, "birefringence_at_589_nm": 0.151, "abbe_number": 14, "onset_of_direct_absorption_at_1_per_μm_eV": 3.55, "onset_above_band_gap_eV": 0.32, "onset_of_direct_absorption_at_10_per_μm_eV": 3.86, "direct_absorption_at_589_nm_per_μm": 0, "efficiency_of_an_ideal_solar_cell_0.5_μm_thick_by_direct_absorption_percent": 1.1}, "ground_state": {"method": "r²SCAN", "program": "dft", "energy_above_hull_meV_per_atom": 0, "magnetic_order": "none"}, "notes_on_the_results": {"notes": ["Every transition is moved up by 0.50 eV, which without the coupling would make the least direct gap 4.09 eV, as in HSE06. The coupling narrows r²SCAN's least direct gap by 0.71 eV, to 2.88 eV, which the shift makes 3.38 eV. It narrows r²SCAN's band gap by 0.48 eV, and the same change turns the 3.70 eV in HSE06 into 3.22 eV.", "Some polarisation reaches 1 per μm at 3.52 eV, and at 3.65 eV all of them do, a spread of 0.13 eV. By axis, it is first reached at 3.53 eV along a, 3.65 eV along b and 3.52 eV along c.", "Up to 10 eV, the mean ε₂, smoothed by 0.1 eV, has peaks of 4.4 at 4.5 eV, 4.5 at 5.2 eV and 5.9 at 7.1 eV.", "Without the coupling, by the same functional and shift, absorption would reach 1 per μm at 4.32 eV, which is 0.62 eV above its band gap of 3.70 eV; the index at 589 nm would be 2.06; the Abbe number would be 18.7; a film's efficiency would be 0.0%."]}, "run_times": {"this_property": ["r²SCAN single point, 2 runs (10 atoms): 11 s (48 k-points) and 20 s (200 k-points) on 4 vCPUs (Intel Xeon).", "HSE06 single point with band energies (10 atoms, 36 k-points, bands at 2 k-points): 20 s on 16 vCPUs (Intel Xeon).", "r²SCAN+SOC single point with band energies (10 atoms, 48 k-points, with a search for the band edges over many further k-points): 21 s on 16 vCPUs (Intel Xeon).", "r²SCAN+SOC single point with independent-particle optics (10 atoms, 75 k-points, 4,800-point k-mesh for the optics, 194 bands): 17 min on 16 vCPUs (Intel Xeon).", "r²SCAN single point with independent-particle optics (10 atoms, 75 k-points, 4,800-point k-mesh for the optics, 97 bands): 2.3 min on 16 vCPUs (Intel Xeon).", "r²SCAN single point with independent-particle optics (10 atoms, 96 k-points, 48-point k-mesh for the optics, 97 bands, k·p interpolation between the k-points): 87 s on 4 vCPUs (Intel Xeon).", "Together these used 5.5 vCPU-hours."]}}